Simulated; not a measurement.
{"formula": "K3Pr2HoTe6", "space_group": "C2/m", "property": "orbital make-up of the electronic states", "method": {"name": "r²SCAN+rVV10, with Löwdin's projections of the states", "program": "our DFT code", "known_error": "In our tests on 61 crystals, our DFT code and VASP agreed within 0.05 eV on a centre and 1 point on a share nine times in ten, but another choice of orbitals often changes a share by 10 to 60% of itself, and typically moves a centre by 0.1 eV, or by 0.3 for an early metal's d and 0.7 for a metal's p."}, "notes": ["Our DFT code projects the states on free atoms' orbitals, made orthogonal by Löwdin's method, and our own script averages over energy, so counts and shares are approximate.", "A shell's centre is the mean energy of the middle 80% of its filled states, over all its element's atoms, and its marks are the means around their 10% and 90% points. Its count includes its share of the bonds, so a formally empty shell has one too.", "Energies are from the valence-band top, and states are counted down to −17 eV. A shell may have gaps between its marks, so its centre is a mean and needn't be a level. Weight in a distant band can pull a mark far out, and the centre too.", "The shares of the highest filled and the lowest empty state are means over any states that are degenerate with them. Those within 0.3 eV can differ, since a flatter band nearby can outweigh that state.", "The rest of the states lies in shells that aren't named, such as most elements' outer s, or in no orbital, as between the atoms. Most metals' empty p shells aren't projected on, so their neighbours' counts and shares take in part of that weight.", "The d shells of Pr and Ho are wide enough to take in part of the neighbours' states, so their weight in the filled states can be too high.", "These states are calculated without spin–orbit coupling, which would split Te 5p.", "The remaining notes are on the crystal's structure and ground state.", "Pr and Ho are calculated as trivalent, with their 4f electrons held in the core, so those moments and levels are left out. Their PAW files are pslibrary's, regenerated with an added f projector that was set by agreement with VASP.", "The gap in r²SCAN+rVV10 is typically 20 to 30% too narrow, by our tests.", "With spin–orbit coupling a gap in r²SCAN+rVV10 is usually too narrow, so it needn't be nearer the real one than the gap without.", "The ground state's values with spin–orbit coupling are our DFT code's without it, plus the changes that VASP finds in r²SCAN, since our DFT code can't add it with our PAW files that hold 4f electrons in the core."], "caution": "The crystal's structure or ground state is in some doubt; see the notes after the results.", "values": {"filled_shells": {"K 3p": {"electrons_per_atom": 6.0, "centre_eV": -13.67, "lower_mark_eV": -13.7, "upper_mark_eV": -13.6}, "Pr 5d": {"electrons_per_atom": 1.9, "centre_eV": null, "lower_mark_eV": null, "upper_mark_eV": -1.1}, "Ho 5d": {"electrons_per_atom": 1.8, "centre_eV": null, "lower_mark_eV": null, "upper_mark_eV": -1.2}, "Te 5s": {"electrons_per_atom": 1.7, "centre_eV": -10.0, "lower_mark_eV": -10.3, "upper_mark_eV": -9.8}, "Te 5p": {"electrons_per_atom": 4.8, "centre_eV": -1.58, "lower_mark_eV": -2.6, "upper_mark_eV": -0.6}}, "shares_within_0.3_eV_of_the_valence_band_top_percent": {"Te 5p": 94, "Pr 5d": 3, "Ho 5d": 1, "the rest": 2}, "shares_within_0.3_eV_of_the_conduction_band_bottom_percent": {"Pr 5d": 61, "Ho 5d": 18, "Te 5p": 8, "the rest": 12}, "shares_of_the_highest_filled_state_percent": {"Te 5p": 99, "the rest": 1}, "shares_of_the_lowest_empty_state_percent": {"Pr 5d": 60, "Ho 5d": 20, "Te 5p": 6, "the rest": 13}}, "structure": {"cell": {"a": 7.892, "b": 13.671, "c": 8.526, "beta": 108}, "sites": [["K", "2a", 0, 0, 0], ["K", "4g", 0, 0.3299, 0], ["Pr", "4h", 0, 0.1662, 0.5], ["Ho", "2d", 0, 0.5, 0.5], ["Te", "4i", 0.2499, 0, 0.7175], ["Te", "8j", 0.2335, 0.3385, 0.7163]], "relaxed_in": "r²SCAN+rVV10", "starting_structure": "a calculated one from the Alexandria database"}, "ground_state": {"method": "r²SCAN+rVV10", "program": "our DFT code", "energy_above_hull_meV_per_atom": 4, "magnetic_order_without_4f_moments": "none"}, "notes_on_the_results": {"notes": ["Part of Pr 5d lies far down, among the s bands, which pull its lower mark down to −7.9 eV, and can pull its centre too, which comes out at −2.22 eV, so neither is given as a value.", "Part of Ho 5d lies far down, among the s bands, which pull its lower mark down to −8.6 eV, and can pull its centre too, which comes out at −2.34 eV, so neither is given as a value.", "The highest energy at which K 3p holds most of the states is −13.61 eV, and the next band begins 2.95 eV above that.", "The remaining notes are on the crystal's structure and ground state.", "The ground state's band edges weren't searched for again with spin–orbit coupling, so its gap with that may be too wide."]}, "run_times": {"this_property": ["Our DFT code, r²SCAN+rVV10 single point with density of states (12 atoms, 48 k-points, 567-point k-mesh for the density of states): 95 s on 16 vCPUs (Intel Xeon)."]}}